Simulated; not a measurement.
{"title": "HF turning OH into H₂O, on aminated monoclinic HfO₂(001), with 3.8 bridging NH₂ and 3.8 bridging OH per nm²", "sort": "an anion's removal by an acid", "process": "chemical etching, by neutral molecules or atoms in a vacuum, with no ions, light or solvent", "equation": "*Hf + *OH + HF(g) → *Hf–F + H₂O(g)", "notation": "A star marks an atom that is bound to the rest of the solid, a dot a dangling bond, and (g) one molecule or atom in the gas.", "surface": "aminated monoclinic HfO₂(001), with 3.8 bridging NH₂ and 3.8 bridging OH per nm².", "molecules": ["HF, hydrogen fluoride"], "series": [{"series": "A molecule parts over two of the surface's atoms (the proton's relay: none; the surface: aminated monoclinic HfO₂(001), with 3.8 bridging NH₂ and 3.8 bridging OH per nm²; the atoms to which its halves are drawn: Hf and OH)", "what_changes": "the etchant", "here": "HF"}, {"series": "A molecule parts over two of the surface's atoms (the etchant: HF; the surface: aminated monoclinic HfO₂(001), with 3.8 bridging NH₂ and 3.8 bridging OH per nm²; the atoms to which its halves are drawn: Hf and OH)", "what_changes": "the proton's relay", "here": "none"}, {"series": "A molecule parts over two of the surface's atoms (the etchant: HF; the proton's relay: none; the atoms to which its halves are drawn: a cation and OH)", "what_changes": "the surface and its site", "here": "aminated monoclinic HfO₂(001), with 3.8 bridging NH₂ and 3.8 bridging OH per nm²; Hf and OH"}], "method": {"slab": "The slab was cut from the bulk crystal, with 4 trilayers, of which the lowest is held. NH₃ was split on it, at places that were sought with the learned potential PET-MAD and ranked in r²SCAN+rVV10. Its back has the same ending, which is held too. For this record DFT relaxed all but the 40 held atoms of the slab's 128 (Hf₃₂N₈H₂₄O₆₄), in a periodic cell of 10.18 by 10.37 Å at 90° (1.06 nm²) that is 25 Å high.", "dft": "Plane-wave PAW DFT, with a cutoff of 570 eV (around which the plane waves fade out), the Γ point alone, Gaussian smearing of 0.01 eV and a dipole correction. Each gas is one molecule in a box, at the same cutoff. Structures were converged on r²SCAN+rVV10's own forces, to 0.03 eV/Å unless a doubt says otherwise, by our optimiser, in which a learned potential only chooses the next point. Each energy is then a single point with a search for lower electronic states, magnetic ones included. The values in HSE06-D3(BJ), rev-vdW-DF2, RPBE and ωB97M-V are such single points on r²SCAN+rVV10's structures, and not those methods' own minima or saddles. RPBE has no dispersion term, so can put a state that dispersion binds, as it does a large adsorbed molecule, far too high.", "search": "Paths were searched with the potential PET-MAD (PET-MAD-S 1.6, learned from r²SCAN without spin), with D3(BJ) added. From 4 choices of reacting atoms it relaxed 175 poses with the bonds half made, tried to climb from 6 of them to saddles, and drove the bonds from 16 other starts, and found 16 paths, repeats included. The choices were of these sorts: over two bonded atoms; over two atoms that aren't bonded. 4 of the lowest paths were then tried in DFT. The record gives one that runs downhill from the gas if there is one, and otherwise the lowest, preferring those without side reactions. Each saddle has a negative curvature in DFT, and was followed down on both sides. A lower path, or another reaction altogether, may exist. Any barrier between the gas and the path's start wasn't searched for in DFT. Beside those counts, a second search from 23 new starts, with another learned potential, offered DFT two further paths. The path that is given came from it. The lowest product was also sought by a second search, from new starts.", "zero_point_terms": "They are harmonic, from the vibrations of 14 atoms at and around the reacting bonds, with all the others held.", "warnings": "The optimiser's points go through the program's interface for dynamics, which can warn of a trajectory's energy whenever the search jumps to an unrelated structure. A real change of electronic state at a given structure shows against its single point, and is then listed as a doubt."}, "known_errors": ["This sort of step hasn't been checked against measurements. Where 17 saddles from the same search were set against experiments, mostly for small molecules on silicon and metals, r²SCAN+rVV10's energy from the gas was off by 0.38 eV on average (70% of their mean size), and too low in 16.", "In a random 44 steps with a whole barrier, a harder search from another seed moved that by a mean 0.04 eV (3%), and lowered no highest saddle by over 0.05 eV, but in two it found only a barrier 0.3 or 0.5 eV (5 or 48%) higher. Of eight with a partial or stray path, it lowered one by 1.05 eV (75% of those barriers' mean). Of 11 with no barrier, it gave a saddle in one. ", "Energies are electronic ones, extrapolated to no smearing, with no zero-point, thermal or entropy terms and no spin–orbit coupling. They hold for this slab and coverage, and the slab's size wasn't varied for this case."], "doubts": ["Some of these results are doubtful; see the notes after them."], "reacting_bonds": {"mechanism_searched": "The molecule's F goes to Hf. Its H goes to OH, which leaves as H₂O.", "site_and_mechanism": "over two bonded atoms", "bonds_to_form": ["Hf97–F129", "O105–H130"], "bonds_to_break": ["F129–H130"], "bonds_free_to_break_or_stay": ["O105–Hf97", "O105–Hf103"]}, "outcome": "One saddle was found on the path. The step's largest rise is from the path's end to the products apart. No H₂O forms on this path, since its O passes an old proton on as it takes the new one, so the path only splits the acid. Once what leaves is taken away, F129 moves by 2.3 Å and bonds to Hf103. No path with both motions was calculated, and one may rise higher.", "values": [{"quantity": "barrier, on a path that forms no H₂O", "definition": "The energy of the saddle less that of the path's start.", "eV": {"r²SCAN+rVV10": 0.05, "HSE06-D3(BJ)": 0.12, "rev-vdW-DF2": 0.09, "RPBE": 0.24, "ωB97M-V": 0.13}, "agreement": "The slab's 4 methods with dispersion span 0.08 eV.", "zero_point_term_to_add_eV": {"r²SCAN+rVV10": -0.07}}, {"quantity": "saddle's energy from the gas, on a path that forms no H₂O", "definition": "The energy of the saddle less that of the reactants apart. It's negative where the saddle lies below the gas's level.", "eV": {"r²SCAN+rVV10": -0.44, "HSE06-D3(BJ)": -0.28, "rev-vdW-DF2": -0.3, "RPBE": 0.17, "ωB97M-V": -0.25}, "agreement": "The slab's 4 methods with dispersion agree on the sign, and span 0.19 eV, or 43% of r²SCAN+rVV10's value. RPBE, without dispersion, has the opposite sign to r²SCAN+rVV10.", "zero_point_term_to_add_eV": {"r²SCAN+rVV10": 0.02}}, {"quantity": "reverse barrier, with further reactions", "definition": "The energy of the saddle less that of the path's end. It isn't that of the equation as written, since other bonds have changed too (in the path's end, H109–O115 formed, and O105–H109 parted).", "eV": {"r²SCAN+rVV10": 0.31, "HSE06-D3(BJ)": 0.32, "rev-vdW-DF2": 0.25, "RPBE": 0.26, "ωB97M-V": 0.42}, "agreement": "The slab's 4 methods with dispersion span 0.17 eV, or 55% of r²SCAN+rVV10's value.", "zero_point_term_to_add_eV": {"r²SCAN+rVV10": -0.1}}, {"quantity": "largest rise, with further reactions", "definition": "Each method's own largest rise from one state to a later one, between the reactants and the products, among the states that it calculated. In r²SCAN+rVV10 it's from the path's end to the products apart. It isn't that of the equation as written, since other bonds have changed too (in the path's end, H109–O115 formed, and O105–H109 parted).", "eV": {"r²SCAN+rVV10": 0.44, "HSE06-D3(BJ)": 0.35, "rev-vdW-DF2": 0.27, "RPBE": 0.24, "ωB97M-V": 0.37}, "agreement": "The slab's 4 methods with dispersion span 0.17 eV, or 39% of r²SCAN+rVV10's value.", "zero_point_term_to_add_eV": {"r²SCAN+rVV10": -0.12}}, {"quantity": "adsorption energy", "definition": "The energy of the path's start less that of the reactants apart. It's negative where the gas binds, before it reacts. Only places near the reacting sites were searched.", "eV": {"r²SCAN+rVV10": -0.49, "HSE06-D3(BJ)": -0.41, "rev-vdW-DF2": -0.39, "RPBE": -0.07, "ωB97M-V": -0.38}, "agreement": "The slab's 4 methods with dispersion agree on the sign, and span 0.11 eV, or 22% of r²SCAN+rVV10's value. RPBE, without dispersion, has the same sign as r²SCAN+rVV10.", "zero_point_term_to_add_eV": {"r²SCAN+rVV10": 0.08}}, {"quantity": "reaction energy", "definition": "The energy of the products apart less that of the reactants apart. It's negative where the step releases energy. The surface after was relaxed from this path's end, and may not be in its lowest form.", "eV": {"r²SCAN+rVV10": -0.32, "HSE06-D3(BJ)": -0.25, "rev-vdW-DF2": -0.28, "RPBE": -0.5, "ωB97M-V": -0.29}, "agreement": "The slab's 4 methods with dispersion agree on the sign, and span 0.07 eV, or 22% of r²SCAN+rVV10's value. RPBE, without dispersion, has the same sign as r²SCAN+rVV10.", "zero_point_term_to_add_eV": {"r²SCAN+rVV10": 0.0}}, {"quantity": "reaction energy before anything leaves, with further reactions", "definition": "The energy of the path's end less that of the reactants apart. It isn't that of the equation as written, since other bonds have changed too (in the path's end, H109–O115 formed, and O105–H109 parted).", "eV": {"r²SCAN+rVV10": -0.75, "HSE06-D3(BJ)": -0.61, "rev-vdW-DF2": -0.56, "RPBE": -0.09, "ωB97M-V": -0.66}, "agreement": "The slab's 4 methods with dispersion agree on the sign, and span 0.19 eV, or 25% of r²SCAN+rVV10's value. RPBE, without dispersion, has the same sign as r²SCAN+rVV10.", "zero_point_term_to_add_eV": {"r²SCAN+rVV10": 0.12}}, {"quantity": "desorption energy of what leaves, with further reactions", "definition": "The energy of the products apart less that of the path's end. It includes the surface's relaxation afterwards, and no barrier to it was searched for. It isn't that of the equation as written, since other bonds have changed too (in the path's end, H109–O115 formed, and O105–H109 parted).", "eV": {"r²SCAN+rVV10": 0.44, "HSE06-D3(BJ)": 0.35, "rev-vdW-DF2": 0.27, "RPBE": -0.41, "ωB97M-V": 0.37}, "agreement": "The slab's 4 methods with dispersion agree on the sign, and span 0.17 eV, or 39% of r²SCAN+rVV10's value. RPBE, without dispersion, has the opposite sign to r²SCAN+rVV10.", "zero_point_term_to_add_eV": {"r²SCAN+rVV10": -0.12}}], "notes": ["A separate search over sites and conformers found no product of this equation alone that lies more than 0.05 eV below this path's."], "states": {"about": "All of these are r²SCAN+rVV10's, unless a key names another method. An atom's number is its place in the cell, and a bonded neighbour is any atom within about 1.3 times the sum of the covalent radii, which at a saddle can be a mere contact. Energies count from the surface before the step, with any arriving gas far away. An imaginary wavenumber is from DFT's curvature along a direction that the optimiser's model gave, so its size is a lower limit. Stiff vibrations are the harmonic ones above 1300 cm⁻¹, of the atoms around the reacting bonds alone. A slab's gap and edges are those of the whole thin slab at its k-points, surface states and underside included, so they aren't the material's own. Where a molecule has no bound empty level, its LUMO is a state of its box. The dipole is the whole cell's, and is positive where its positive end is on top.", "in_order": [{"state": "the surface before the step", "is": "a minimum", "lengths_Å": {"O105–Hf97": 2.17, "O105–Hf103": 2.14}, "stiff_vibrations_per_cm": [1563, 3120, 3502, 3581], "bonded_neighbours_Å": {"Hf97": "O114 2.02, O94 2.05, O105 2.17, O92 2.20, O81 2.22, O88 2.27, N120 2.30", "Hf103": "O113 1.98, O90 2.05, O93 2.06, O105 2.14, O85 2.20, N118 2.20", "O105": "H109 0.99, Hf103 2.14, Hf97 2.17"}, "bader_charges_e": {"Hf97": 2.7, "Hf103": 2.65, "O105": -1.34}, "gap_eV": {"r²SCAN+rVV10": 4.27, "HSE06-D3(BJ)": 5.37}, "band_edges_from_the_vacuum_eV": {"r²SCAN+rVV10": {"highest_filled": -6.02, "lowest_empty": -1.75}, "HSE06-D3(BJ)": {"highest_filled": -6.7, "lowest_empty": -1.33}}, "dipole_e_Å": -0.01}, {"state": "the arriving gas", "is": "a molecule of HF", "lengths_Å": {"F129–H130": 0.92}, "stiff_vibrations_per_cm": [4095], "bonded_neighbours_Å": {"F129": "H130 0.92", "H130": "F129 0.92"}, "bader_charges_e": {"F129": -0.72, "H130": 0.72}, "homo_lumo_gap_eV": {"r²SCAN+rVV10": 9.73, "HSE06-D3(BJ)": 10.74}}, {"state": "the path's start", "is": "a minimum", "energy_eV": -0.49, "lengths_Å": {"Hf97–F129": 3.1, "O105–H130": 1.54, "F129–H130": 0.97, "O105–Hf97": 2.27, "O105–Hf103": 2.17}, "stiff_vibrations_per_cm": [1582, 2839, 3029, 3495, 3566], "bonded_neighbours_Å": {"Hf97": "O114 2.00, O94 2.05, O92 2.21, O81 2.23, O88 2.24, O105 2.27, N120 2.30", "Hf103": "O113 1.97, O90 2.05, O93 2.06, O105 2.17, O85 2.20, N118 2.21", "O105": "H109 1.01, Hf103 2.17, Hf97 2.27", "F129": "H130 0.97", "H130": "F129 0.97"}, "bader_charges_e": {"Hf97": 2.69, "Hf103": 2.65, "O105": -1.35, "F129": -0.79, "H130": 0.72, "sum over the atoms from the gas": -0.07}, "gap_eV": {"r²SCAN+rVV10": 4.26, "HSE06-D3(BJ)": 5.36}, "dipole_e_Å": -0.26}, {"state": "the saddle", "is": "a saddle", "energy_eV": -0.44, "lengths_Å": {"Hf97–F129": 2.38, "O105–H130": 1.23, "F129–H130": 1.11, "O105–Hf97": 2.39, "O105–Hf103": 2.15}, "angles_deg": {"H130–F129–Hf97": 75, "O105–Hf97–F129": 57, "F129–H130–O105": 154, "Hf97–O105–H130": 73, "Hf103–O105–H130": 114}, "imaginary_wavenumber_per_cm": 143, "stiff_vibrations_per_cm": [1423, 1576, 1595, 2419, 3485, 3564], "bonded_neighbours_Å": {"Hf97": "O114 1.99, O94 2.05, O92 2.25, O88 2.25, O81 2.29, O105 2.39, N120 2.31, F129 2.38", "Hf103": "O113 1.96, O90 2.05, O93 2.07, O105 2.15, O85 2.18, N118 2.21", "O105": "H109 1.03, H130 1.23, Hf103 2.15, Hf97 2.39", "F129": "H130 1.11, Hf97 2.38", "H130": "F129 1.11, O105 1.23"}, "bader_charges_e": {"Hf97": 2.71, "Hf103": 2.65, "O105": -1.35, "F129": -0.78, "H130": 0.68}, "gap_eV": {"r²SCAN+rVV10": 4.26, "HSE06-D3(BJ)": 5.36}, "dipole_e_Å": -0.14}, {"state": "the path's end", "is": "a minimum", "energy_eV": -0.75, "lengths_Å": {"Hf97–F129": 2.11, "O105–H130": 0.99, "F129–H130": 1.59, "O105–Hf97": 2.31, "O105–Hf103": 2.11}, "stiff_vibrations_per_cm": [1580, 2986, 3287, 3450, 3552], "bonded_neighbours_Å": {"Hf97": "O114 2.00, O94 2.05, O105 2.31, O81 2.33, O92 2.34, O88 2.38, F129 2.11, N120 2.36", "Hf103": "O113 1.97, O90 2.05, O93 2.07, O105 2.11, O85 2.19, N118 2.21", "O105": "H130 0.99, Hf103 2.11, Hf97 2.31", "F129": "Hf97 2.11", "H130": "O105 0.99"}, "bader_charges_e": {"Hf97": 2.73, "Hf103": 2.65, "O105": -1.34, "F129": -0.78, "H130": 0.64}, "gap_eV": {"r²SCAN+rVV10": 4.25, "HSE06-D3(BJ)": 5.35}, "dipole_e_Å": -0.14, "other_bonds_since_the_reactants": "H109–O115 formed, and O105–H109 parted"}, {"state": "the surface after the step", "is": "a minimum", "lengths_Å": {"Hf97–F129": 2.15}, "stiff_vibrations_per_cm": [1564, 3499, 3578], "bonded_neighbours_Å": {"Hf97": "O114 2.00, O94 2.05, O92 2.18, O81 2.22, O88 2.22, F129 2.15, N120 2.26", "Hf103": "O113 1.96, O93 2.04, O90 2.06, O85 2.17, F129 2.11, N118 2.20", "F129": "Hf103 2.11, Hf97 2.15"}, "bader_charges_e": {"Hf97": 2.71, "Hf103": 2.67, "F129": -0.8}, "gap_eV": {"r²SCAN+rVV10": 4.21, "HSE06-D3(BJ)": 5.29}, "band_edges_from_the_vacuum_eV": {"r²SCAN+rVV10": {"highest_filled": -5.98, "lowest_empty": -1.77}, "HSE06-D3(BJ)": {"highest_filled": -6.64, "lowest_empty": -1.35}}, "dipole_e_Å": -0.02, "other_bonds_since_the_reactants": "Hf103–F129 formed"}, {"state": "the leaving gas", "is": "a molecule of H₂O", "lengths_Å": {"O105–H130": 0.96}, "stiff_vibrations_per_cm": [1642, 3811, 3911], "bonded_neighbours_Å": {"O105": "H130 0.96, H109 0.96", "H130": "O105 0.96"}, "bader_charges_e": {"O105": -1.14, "H130": 0.57}, "homo_lumo_gap_eV": {"r²SCAN+rVV10": 7.22, "HSE06-D3(BJ)": 7.97}}]}, "structures": {"about": "Positions in Å of the reacting groups and the atoms that hold them, with the vacuum along +z. The minima and saddles are r²SCAN+rVV10's. The slab is periodic in its plane, so two bonded atoms may be printed a cell apart.", "the path's start": "O81 5.97 3.50 14.08; O85 2.70 6.46 14.62; O88 7.79 1.28 14.61; O90 3.18 3.94 14.91; O92 8.28 3.93 14.90; O93 4.96 6.98 15.75; O94 4.97 1.82 15.76; Hf97 6.79 2.72 16.00; Hf103 3.73 5.40 16.24; O105 5.59 4.46 16.82; H109 6.25 5.21 17.01; O113 2.30 6.41 17.14; O114 7.44 1.19 17.13; O115 7.37 6.38 17.12; N118 2.93 3.83 17.57; N120 8.10 3.81 17.54; F129 5.45 2.94 18.78; H130 5.43 3.65 18.12", "the saddle": "O81 5.96 3.52 14.13; O85 2.69 6.48 14.61; O88 7.79 1.28 14.62; O90 3.19 3.95 14.91; O92 8.28 3.91 14.93; O93 4.95 7.00 15.74; O94 5.00 1.77 15.71; Hf97 6.79 2.67 16.08; Hf103 3.71 5.43 16.23; O105 5.59 4.59 16.85; H109 6.29 5.33 17.04; O113 2.28 6.42 17.15; O114 7.53 1.16 17.15; O115 7.36 6.37 17.12; N118 2.95 3.83 17.56; N120 8.12 3.83 17.58; F129 5.62 2.72 18.15; H130 5.50 3.75 17.73", "the path's end": "O81 5.95 3.54 14.17; O85 2.70 6.48 14.61; O88 7.81 1.26 14.62; O90 3.19 3.95 14.90; O92 8.29 3.91 14.97; O93 4.97 7.01 15.73; O94 5.02 1.68 15.62; Hf97 6.72 2.68 16.19; Hf103 3.73 5.42 16.22; O105 5.57 4.58 16.82; H109 6.60 5.72 17.20; O113 2.28 6.40 17.14; O114 7.62 1.18 17.17; O115 7.33 6.40 17.20; N118 2.98 3.82 17.55; N120 8.13 3.89 17.65; F129 5.62 2.49 17.98; H130 5.40 4.02 17.62"}, "notes_on_the_results": {"doubts": ["By the path's end, H109–O115 formed, and O105–H109 parted too. The equation doesn't show that, and the energies include it."]}, "run_times": ["search for the step's paths with the learned potential PET-MAD and D3(BJ) (130 atoms): 3,134 s on 16 vCPUs (AMD EPYC).", "starts for a second search with the learned potential PET-MAD and D3(BJ) (130 atoms): 342 s on 8 vCPUs (AMD EPYC).", "searches for saddles and their ends with a learned potential, and not DFT (130 atoms): 88 s on one shared H100.", "single points on a second search's paths with the learned potential PET-MAD and D3(BJ) (130 atoms): 157 s on 4 vCPUs (AMD EPYC).", "r²SCAN+rVV10 relaxation, with the learned potential PET-MAD choosing the steps, 6 runs (127 to 130 atoms): 43 to 121 s each on 16 vCPUs (AMD EPYC, Intel Xeon 6975P-C).", "r²SCAN+rVV10 single point, with a search for lower electronic states, 9 runs (127 to 130 atoms): 82 to 166 s each on 16 vCPUs (AMD EPYC, Intel Xeon 6975P-C).", "r²SCAN+rVV10 relaxation of a molecule in the DFT code, with the learned potential PET-MAD choosing the steps, 2 runs (2 to 3 atoms): 11 to 24 s each on 8 vCPUs (AMD EPYC).", "r²SCAN+rVV10 single point of a molecule in the DFT code, with a search for lower electronic states, 2 runs (2 to 3 atoms): 17 to 24 s each on 8 vCPUs (AMD EPYC).", "r²SCAN+rVV10 search for saddles and their ends in the DFT code, with the learned potential PET-MAD choosing the steps (130 atoms): 669 s on 16 vCPUs (AMD EPYC).", "search for the lowest product with the learned potential PET-MAD and D3(BJ) (130 atoms): 568 s on 16 vCPUs (AMD EPYC).", "first guesses at the step's saddles with the learned potential PET-MAD and D3(BJ) (130 atoms): 349 s on 16 vCPUs (AMD EPYC).", "relaxations with a learned potential, and not DFT (127 atoms): 34 s on one shared H100.", "checks of the proposed structures with the learned potential PET-MAD and D3(BJ) (130 atoms): 43 s on 8 vCPUs (AMD EPYC).", "relaxations with the learned potential PET-MAD and D3(BJ) (127 atoms): 54 s on 8 vCPUs (AMD EPYC).", "rev-vdW-DF2 single point of a molecule in the DFT code, with a search for lower electronic states, 2 runs (2 to 3 atoms): 9 to 13 s each on 8 vCPUs (AMD EPYC).", "RPBE single point of a molecule in the DFT code, with a search for lower electronic states, 2 runs (2 to 3 atoms): 6 to 10 s each on 8 vCPUs (AMD EPYC).", "HSE06-D3(BJ) single point of a molecule in the DFT code, with a search for lower electronic states, 2 runs (2 to 3 atoms): 12 to 20 s each on 8 vCPUs (AMD EPYC).", "ωB97M-V single point of a molecule in the DFT code, with a search for lower electronic states, 2 runs (2 to 3 atoms): 30 to 52 s each on 8 vCPUs (AMD EPYC).", "rev-vdW-DF2 single point, with a search for lower electronic states (128 atoms): 58 s on 16 vCPUs (AMD EPYC).", "RPBE single point, with a search for lower electronic states (128 atoms): 52 s on 16 vCPUs (AMD EPYC).", "HSE06-D3(BJ) single point, with a search for lower electronic states (128 atoms): 17 s on one H200.", "ωB97M-V single point, with a search for lower electronic states (128 atoms): 36 s on one H100.", "rev-vdW-DF2 single points on 4 structures in the DFT code, with a search for lower electronic states (130 atoms): 248 s on 16 vCPUs (AMD EPYC).", "RPBE single points on 4 structures in the DFT code, with a search for lower electronic states (130 atoms): 154 s on 16 vCPUs (AMD EPYC).", "HSE06-D3(BJ) single points on 4 structures in the DFT code, with a search for lower electronic states (130 atoms): 79 s on one H100.", "ωB97M-V single points on 4 structures in the DFT code, with a search for lower electronic states (130 atoms): 207 s on one H200.", "r²SCAN+rVV10 force constants by finite differences in the DFT code, 5 runs (127 to 130 atoms): 1,108 to 1,413 s each on 16 vCPUs (AMD EPYC 9755).", "r²SCAN+rVV10 force constants by finite differences in the DFT code, 2 runs (2 to 3 atoms): 25 to 53 s each on 8 vCPUs (AMD EPYC)."]}